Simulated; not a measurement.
{"subject": "A step of wet etching: the Si–N bond of Si(NH₂)₃–N(SiH₃)₂, attacked in water by water, helped by acetic acid, with 3 further water molecules", "context": "The cluster is a free molecule that stands for one site of silicon nitride, with no lattice to hold it. The etchant is met in etchants and developers with acetic acid. Clusters and etchants are crossed systematically, so this needn't be a workable etch, and one step's rate isn't a film's etch rate.", "cluster_smiles": "N[Si:1](N)(N)[N:2]([SiH3])[SiH3]", "etchant_smiles": "[OH2:3].CC(O)=O", "numbered_atoms": "1 is the centre, 2 leaves it, and 3 or an atom like it attacks. Protons on N, O, S and halogens are free to move, so the names are of the starting forms.", "total_charge": 0, "method": {"search": "A learned potential (OrbMol-v2), with a correction for the solvent that we fitted to DFT, searched at random for the complexes, intermediates and saddles, with protons passing directly or by way of the other molecules. It kept only paths on which the named etchant breaks the named bond, though a water may bind the centre too, and which leave the cluster's other bonds whole. So an attack by another of the molecules, on another bond or on a capping group may be faster. Most of that search ran on a quicker network that we taught to copy the potential, which then refined the lowest. All structures are closed shells, so no path by way of radicals, or of the solid's own electrons and holes, was searched.", "structures_and_vibrations": "B3LYP-D4 in PySCF, in a C-PCM continuum of water with SMD's radii (but at least 2 Å for metals), then converged the lowest candidates, followed each saddle downhill to both its ends by relaxations in short steps, and gave the vibrations, by differences of its forces. Its basis is def2-SVP on H to F, and def2-TZVP on heavier atoms without the main groups' f functions, with diffuse functions on N, chalcogens and halogens. Every structure, vibration and energy here is from DFT or beyond. ", "energies": "Final energies are single points by PySCF, in the def2-TZVPD basis with density fitting, in SMD's continuum of water at 25 °C, with SMD18's radii for Br and I and at least 2 Å for each metal. Elements past Kr have def2's scalar-relativistic core potentials, and there is no other relativity, no spin–orbit coupling and no counterpoise correction. The second continuum is C-PCM, with 1.2 times the van der Waals radii (1.32 Å for H, and at least 2.4 Å for metals) and no surface tensions. The values in a vacuum are on the same structures. There most ions with two or more negative charges don't bind their last electrons, which only the basis holds in. CCSD(T) is a composite estimate of its basis limit in a vacuum, with ωB97M-V's solvation energy added: Hartree–Fock in quadruple zeta, MP2's correlation extrapolated from triple and quadruple zeta (both by PySCF), and Psi4's DLPNO-CCSD(T) less its local MP2 in triple zeta, with its normal cut-offs, but for a tight one on pairs and looser ones on triples. The bases are jun-cc-pV(n+d)Z for H, B to F and Al to Cl, cc-pwCVnZ for the d block, and aug-cc-pwCVnZ less its highest diffuse shell for the heavier p block, with core potentials from Cu on. The d block's outer cores and the heavier p block's d shells are correlated, and other cores are frozen. On 14 small reactions of ours, the local approximation was 0.014 eV (0.6% of their mean size) from canonical CCSD(T) on average, and at most 0.04 eV (3%), and bound every complex a little too weakly.", "charges_and_bond_orders": "Charges, Wiberg's bond orders (both in intrinsic atomic orbitals) and frontier levels are ωB97M-V's in SMD. Atoms are numbered by their lines in that point's own structure, and angles are in degrees.", "free_energies": "A free energy adds to each method's energy the zero-point and thermal terms of a rigid rotor and harmonic oscillator, with Grimme's free-rotor entropy for soft modes, at 1 mol/L. Each state is the lowest arrangement that was found for it, with no symmetry number or entropy of conformers, so values are for one bond. Changes of conformer and of hydrogen bonds, the moves of protons away from an intermediate's centre or within the reactants' and products' complexes, and a metal's uptake of water are all taken to be fast.", "barriers_and_rates": "The barrier is the largest rise in free energy along the path, from the separate reactants, their complex, or any intermediate that is reached before that rise's top. B3LYP-D4, with estimated thermal terms, judges which minima off the path are so reached. But where such a minimum seemed deep enough to raise the barrier, and its way in lay within about 30 kJ/mol of that top, ωB97M-V at 25 °C settles it for all methods. Every method's barrier is along the path that is lowest by ωB97M-V, which needn't be its own lowest. Rates are Eyring's, with no tunnelling or recrossing. The continuum is that of pure water at 25 °C at every temperature, which is a rough stand-in for a hot or concentrated bath, and its own entropy is counted in the energy. Bringing molecules together costs a gas's entropy here, so a barrier from the separate reactants probably grows too fast with temperature, by roughly 15 kJ/mol in 100 K, and these rates give no reliable activation energy."}, "known_errors": "These calculations missed their check against measurements, in every method. On 31 measured rates of molecules in water, ωB97M-V's barriers are 13 kJ/mol (17%) off on average, which is over a hundredfold in rate. It orders 49 of 53 clearly different pairs of molecules' rates rightly, but its differences are about as far off as the measured ones are large. Against 19 etch rates of Si, Ge and their compounds, each taken as one site's barrier, it's 27 kJ/mol (30%) off, and orders only 16 of 21 clear pairs rightly, so it doesn't predict selectivities. Its 22 activation energies are 30 kJ/mol (51%) too low on average. No molecule tested an oxidation, fluoride's attack on Si, or any bond of Si or Ge but Si–O, and nothing tested HfO₂, ZrO₂, a low-k film or any III–V compound but AlN. For Si–N bonds, ωB97M-V's barriers are 38 kJ/mol (40%) too low on average against six etch rates of silicon nitride, and they wrongly make it faster than silica in dilute HF. Water's own path also runs in such a bath, so a barrier above water's doesn't mean that this etchant slows the step. In our own tests, three new searches in place of the one, with an earlier and less thorough way of following them up, moved 102 barriers by 4 kJ/mol (6%) on average, 13 of them by over 10, and by at most 26. Converging and vibrating the structures again in a triple-zeta basis on every atom moved 21 smaller cases' barriers by 1.2 kJ/mol (1.4%) on average, and by at most 4. The forces leave out the grid's response. Adding it, on a finer grid, moved 34 structures' free energies by 0.3 kJ/mol on average (0.4% of a typical barrier), and by at most 3.", "separate_reactants": {"about": "The zero of every level is the cluster alone at 1 mol/L, and the etchant together with its waters at 1 mol/L, each in the continuum. The etchant's waters are arranged as in a further search, for forms with fewer hydrogen bonds, whose softer vibrations lower the free energy. ", "cluster": {"centre": "Si2", "centre's_charge": 1.73, "centre's_neighbours": [{"atoms": "Si2–N5", "group": "N(Si)(Si), which leaves", "length_ang": 1.753, "bond_order": 0.69, "charge": -1.33, "hydrogen_bonds_accepted": 0}, {"atoms": "Si2–N1", "group": "NH₂", "length_ang": 1.714, "bond_order": 0.82, "charge": -1.05, "hydrogen_bonds_accepted": 0, "angle_from_the_leaving_atom": 118}, {"atoms": "Si2–N3", "group": "NH₂", "length_ang": 1.719, "bond_order": 0.8, "charge": -1.04, "hydrogen_bonds_accepted": 0, "angle_from_the_leaving_atom": 104}, {"atoms": "Si2–N4", "group": "NH₂", "length_ang": 1.718, "bond_order": 0.8, "charge": -1.04, "hydrogen_bonds_accepted": 0, "angle_from_the_leaving_atom": 104}], "highest_filled_eV": -9.353, "lowest_empty_eV": 0.843}, "etchant_with_its_waters": {"molecules": "C₂H₄O₂ + 4 H₂O", "highest_filled_eV": -10.804, "imaginary_modes_counted_as_real_per_cm": ["11i"]}}, "mechanism": "associative: the centre takes a new group, and the bond breaks afterwards", "lowest_path_found": [{"point": "the reactants' complex", "molecules": "Si₃H₁₃N₄⁺ + C₂H₃O₂⁻ + 4 H₂O", "free_energy_at_25_C_kJ_per_mol": {"ωB97M-V": 9.5, "PBE0-D3(BJ)": -1.3, "r²SCAN-D4": 1.4, "LC-ωPBE-D3(BJ)": 3.2, "ωB97M-V in C-PCM": 20.5}, "energy_without_thermal_terms_by_ωB97M-V_kJ_per_mol": -63.6, "centre": "Si2", "centre's_charge": 1.77, "centre's_neighbours": [{"atoms": "Si2–N5", "group": "N(Si)(Si), which leaves", "length_ang": 1.718, "bond_order": 0.77, "charge": -1.33, "hydrogen_bonds_accepted": 0}, {"atoms": "Si2–N1", "group": "NH₃", "length_ang": 1.812, "bond_order": 0.59, "charge": -0.82, "hydrogen_bonds_accepted": 0, "angle_from_the_leaving_atom": 107}, {"atoms": "Si2–N3", "group": "NH₂", "length_ang": 1.693, "bond_order": 0.86, "charge": -1.04, "hydrogen_bonds_accepted": 0, "angle_from_the_leaving_atom": 114}, {"atoms": "Si2–N4", "group": "NH₂", "length_ang": 1.708, "bond_order": 0.84, "charge": -1.02, "hydrogen_bonds_accepted": 1, "angle_from_the_leaving_atom": 110}]}, {"point": "held point 1", "what": "No clearly lower saddle was found for this part, in which Si2–O13 forms. So B3LYP-D4 held that bond at a series of lengths, and relaxed each structure from its neighbour, starting from an arrangement that the learned potential had searched for. This is that scan's highest point.", "scan's_lengths_ang": [1.9, 2.05, 2.21, 2.37, 2.53, 2.69], "scan's_B3LYP-D4_energies_above_a_minimum_with_the_bond_whole_kJ_per_mol": [13.7, 12.8, 15.1, 17.2, 18.0, 17.9], "free_energy_at_25_C_kJ_per_mol": {"ωB97M-V": 29.2, "PBE0-D3(BJ)": 25.2, "r²SCAN-D4": 21.9, "LC-ωPBE-D3(BJ)": 27.7, "ωB97M-V in C-PCM": 42.5}, "energy_without_thermal_terms_by_ωB97M-V_kJ_per_mol": -54.7, "centre": "Si2", "centre's_charge": 1.73, "centre's_neighbours": [{"atoms": "Si2–N5", "group": "N(Si)(Si), which leaves", "length_ang": 1.726, "bond_order": 0.74, "charge": -1.33, "hydrogen_bonds_accepted": 0}, {"atoms": "Si2–N1", "group": "NH₂", "length_ang": 1.692, "bond_order": 0.87, "charge": -1.01, "hydrogen_bonds_accepted": 0, "angle_from_the_leaving_atom": 112}, {"atoms": "Si2–N3", "group": "NH₂", "length_ang": 1.718, "bond_order": 0.81, "charge": -1.0, "hydrogen_bonds_accepted": 1, "angle_from_the_leaving_atom": 115}, {"atoms": "Si2–N4", "group": "NH₃", "length_ang": 1.869, "bond_order": 0.54, "charge": -0.78, "hydrogen_bonds_accepted": 0, "angle_from_the_leaving_atom": 104}, {"atoms": "Si2–O13", "group": "OH₂", "length_ang": 2.529, "bond_order": 0.13, "charge": -0.77, "hydrogen_bonds_accepted": 0, "angle_from_the_leaving_atom": 86}]}, {"point": "intermediate 1", "what": "an adduct", "molecules": "Si₃H₁₅N₄O⁺ + C₂H₃O₂⁻ + 3 H₂O", "free_energy_at_25_C_kJ_per_mol": {"ωB97M-V": 11.0, "PBE0-D3(BJ)": 2.2, "r²SCAN-D4": -1.8, "LC-ωPBE-D3(BJ)": 3.9, "ωB97M-V in C-PCM": 26.8}, "energy_without_thermal_terms_by_ωB97M-V_kJ_per_mol": -78.5, "centre": "Si2", "centre's_charge": 1.7, "centre's_neighbours": [{"atoms": "Si2–N5", "group": "N(Si)(Si), which leaves", "length_ang": 1.759, "bond_order": 0.68, "charge": -1.33, "hydrogen_bonds_accepted": 0}, {"atoms": "Si2–N1", "group": "NH₂", "length_ang": 1.731, "bond_order": 0.8, "charge": -0.99, "hydrogen_bonds_accepted": 1, "angle_from_the_leaving_atom": 116}, {"atoms": "Si2–N3", "group": "NH₂", "length_ang": 1.73, "bond_order": 0.8, "charge": -1.0, "hydrogen_bonds_accepted": 1, "angle_from_the_leaving_atom": 118}, {"atoms": "Si2–N4", "group": "NH₃", "length_ang": 2.001, "bond_order": 0.42, "charge": -0.76, "hydrogen_bonds_accepted": 0, "angle_from_the_leaving_atom": 93}, {"atoms": "Si2–O13", "group": "OH₂", "length_ang": 1.874, "bond_order": 0.43, "charge": -0.72, "hydrogen_bonds_accepted": 0, "angle_from_the_leaving_atom": 93}]}, {"point": "saddle 1", "what": "Between the two ends of its descents, H34 moves from O13 to O12.", "unstable_mode_per_cm": "717i", "that_mode_mostly_changes": ["O13–H34", "O12–H34"], "free_energy_at_25_C_kJ_per_mol": {"ωB97M-V": 2.9, "PBE0-D3(BJ)": -6.2, "r²SCAN-D4": -12.3, "LC-ωPBE-D3(BJ)": -4.3, "ωB97M-V in C-PCM": 16.0}, "energy_without_thermal_terms_by_ωB97M-V_kJ_per_mol": -76.5, "note": "By ωB97M-V, with the thermal terms, it lies under a neighbouring minimum, and so is no barrier from that side.", "centre": "Si2", "centre's_charge": 1.7, "centre's_neighbours": [{"atoms": "Si2–N5", "group": "N(Si)(Si), which leaves", "length_ang": 1.768, "bond_order": 0.66, "charge": -1.33, "hydrogen_bonds_accepted": 0}, {"atoms": "Si2–N1", "group": "NH₂", "length_ang": 1.737, "bond_order": 0.79, "charge": -0.99, "hydrogen_bonds_accepted": 1, "angle_from_the_leaving_atom": 116}, {"atoms": "Si2–N3", "group": "NH₂", "length_ang": 1.738, "bond_order": 0.79, "charge": -0.99, "hydrogen_bonds_accepted": 1, "angle_from_the_leaving_atom": 117}, {"atoms": "Si2–N4", "group": "NH₃", "length_ang": 2.047, "bond_order": 0.39, "charge": -0.76, "hydrogen_bonds_accepted": 0, "angle_from_the_leaving_atom": 91}, {"atoms": "Si2–O13", "group": "OH", "length_ang": 1.804, "bond_order": 0.5, "charge": -0.8, "hydrogen_bonds_accepted": 1, "angle_from_the_leaving_atom": 96}], "other_changing_bonds": [{"atoms": "O12–H34", "length_ang": 1.199, "bond_order": 0.43}, {"atoms": "O13–H34", "length_ang": 1.221, "bond_order": 0.4}], "other_imaginary_modes_counted_as_real_per_cm": ["17i"]}, {"point": "intermediate 2", "what": "an adduct", "molecules": "Si₃H₁₄N₄O + C₂H₄O₂ + 3 H₂O", "free_energy_at_25_C_kJ_per_mol": {"ωB97M-V": 6.6, "PBE0-D3(BJ)": -0.7, "r²SCAN-D4": -4.3, "LC-ωPBE-D3(BJ)": 1.9, "ωB97M-V in C-PCM": 10.7}, "energy_without_thermal_terms_by_ωB97M-V_kJ_per_mol": -77.3, "centre": "Si2", "centre's_charge": 1.71, "centre's_neighbours": [{"atoms": "Si2–N5", "group": "N(Si)(Si), which leaves", "length_ang": 1.777, "bond_order": 0.65, "charge": -1.33, "hydrogen_bonds_accepted": 0}, {"atoms": "Si2–N1", "group": "NH₂", "length_ang": 1.746, "bond_order": 0.77, "charge": -0.99, "hydrogen_bonds_accepted": 1, "angle_from_the_leaving_atom": 115}, {"atoms": "Si2–N3", "group": "NH₂", "length_ang": 1.743, "bond_order": 0.78, "charge": -0.99, "hydrogen_bonds_accepted": 1, "angle_from_the_leaving_atom": 117}, {"atoms": "Si2–N4", "group": "NH₃", "length_ang": 2.055, "bond_order": 0.39, "charge": -0.77, "hydrogen_bonds_accepted": 0, "angle_from_the_leaving_atom": 90}, {"atoms": "Si2–O13", "group": "OH", "length_ang": 1.77, "bond_order": 0.55, "charge": -0.86, "hydrogen_bonds_accepted": 1, "angle_from_the_leaving_atom": 98}]}, {"point": "saddle 2", "what": "Between the two ends of its descents, H37 moves from O12 to N5.", "unstable_mode_per_cm": "1055i", "that_mode_mostly_changes": ["N5–H37", "O12–H37"], "free_energy_at_25_C_kJ_per_mol": {"ωB97M-V": 19.4, "PBE0-D3(BJ)": 11.2, "r²SCAN-D4": 2.0, "LC-ωPBE-D3(BJ)": 13.1, "ωB97M-V in C-PCM": 28.1}, "energy_without_thermal_terms_by_ωB97M-V_kJ_per_mol": -61.0, "centre": "Si2", "centre's_charge": 1.7, "centre's_neighbours": [{"atoms": "Si2–N5", "group": "N(Si)(Si), which leaves", "length_ang": 1.947, "bond_order": 0.49, "charge": -1.22, "hydrogen_bonds_accepted": 1}, {"atoms": "Si2–N1", "group": "NH₃", "length_ang": 2.014, "bond_order": 0.41, "charge": -0.76, "hydrogen_bonds_accepted": 0, "angle_from_the_leaving_atom": 179}, {"atoms": "Si2–N3", "group": "NH₂", "length_ang": 1.718, "bond_order": 0.84, "charge": -1.02, "hydrogen_bonds_accepted": 0, "angle_from_the_leaving_atom": 93}, {"atoms": "Si2–N4", "group": "NH₂", "length_ang": 1.75, "bond_order": 0.75, "charge": -1.0, "hydrogen_bonds_accepted": 1, "angle_from_the_leaving_atom": 94}, {"atoms": "Si2–O13", "group": "OH", "length_ang": 1.684, "bond_order": 0.66, "charge": -0.89, "hydrogen_bonds_accepted": 1, "angle_from_the_leaving_atom": 91}], "other_changing_bonds": [{"atoms": "N5–H37", "length_ang": 1.336, "bond_order": 0.38}, {"atoms": "O12–H37", "length_ang": 1.194, "bond_order": 0.44}], "other_imaginary_modes_counted_as_real_per_cm": ["25i"]}, {"point": "intermediate 3", "what": "an adduct", "molecules": "Si₃H₁₅N₄O⁺ + C₂H₃O₂⁻ + 3 H₂O", "free_energy_at_25_C_kJ_per_mol": {"ωB97M-V": 11.7, "PBE0-D3(BJ)": 7.3, "r²SCAN-D4": 0.9, "LC-ωPBE-D3(BJ)": 7.3, "ωB97M-V in C-PCM": 24.1}, "energy_without_thermal_terms_by_ωB97M-V_kJ_per_mol": -77.2, "centre": "Si2", "centre's_charge": 1.72, "centre's_neighbours": [{"atoms": "Si2–N5", "group": "NH(Si)(Si), which leaves", "length_ang": 2.059, "bond_order": 0.39, "charge": -1.12, "hydrogen_bonds_accepted": 0}, {"atoms": "Si2–N1", "group": "NH₃", "length_ang": 1.962, "bond_order": 0.46, "charge": -0.76, "hydrogen_bonds_accepted": 0, "angle_from_the_leaving_atom": 179}, {"atoms": "Si2–N3", "group": "NH₂", "length_ang": 1.712, "bond_order": 0.85, "charge": -1.02, "hydrogen_bonds_accepted": 0, "angle_from_the_leaving_atom": 90}, {"atoms": "Si2–N4", "group": "NH₂", "length_ang": 1.742, "bond_order": 0.76, "charge": -1.0, "hydrogen_bonds_accepted": 1, "angle_from_the_leaving_atom": 91}, {"atoms": "Si2–O13", "group": "OH", "length_ang": 1.668, "bond_order": 0.69, "charge": -0.9, "hydrogen_bonds_accepted": 1, "angle_from_the_leaving_atom": 89}], "imaginary_modes_counted_as_real_per_cm": ["22i"]}, {"point": "saddle 3", "what": "Between the two ends of its descents, Si2–N5 breaks.", "unstable_mode_per_cm": "149i", "that_mode_mostly_changes": ["Si2–N5"], "free_energy_at_25_C_kJ_per_mol": {"ωB97M-V": 12.4, "PBE0-D3(BJ)": 12.4, "r²SCAN-D4": 5.5, "LC-ωPBE-D3(BJ)": 11.9, "ωB97M-V in C-PCM": 20.4}, "energy_without_thermal_terms_by_ωB97M-V_kJ_per_mol": -62.7, "centre": "Si2", "centre's_charge": 1.75, "centre's_neighbours": [{"atoms": "Si2–N5", "group": "NH(Si)(Si), which leaves", "length_ang": 2.438, "bond_order": 0.2, "charge": -1.15, "hydrogen_bonds_accepted": 0}, {"atoms": "Si2–N1", "group": "NH₃", "length_ang": 1.898, "bond_order": 0.51, "charge": -0.77, "hydrogen_bonds_accepted": 0, "angle_from_the_leaving_atom": 179}, {"atoms": "Si2–N3", "group": "NH₂", "length_ang": 1.701, "bond_order": 0.85, "charge": -1.03, "hydrogen_bonds_accepted": 0, "angle_from_the_leaving_atom": 85}, {"atoms": "Si2–N4", "group": "NH₂", "length_ang": 1.706, "bond_order": 0.84, "charge": -1.04, "hydrogen_bonds_accepted": 0, "angle_from_the_leaving_atom": 85}, {"atoms": "Si2–O13", "group": "OH", "length_ang": 1.65, "bond_order": 0.71, "charge": -0.9, "hydrogen_bonds_accepted": 1, "angle_from_the_leaving_atom": 83}]}, {"point": "the products' complex", "molecules": "SiH₁₀N₃O₂⁺ + C₂H₃O₂⁻ + Si₂H₇N + 2 H₂O", "free_energy_at_25_C_kJ_per_mol": {"ωB97M-V": -77.0, "PBE0-D3(BJ)": -78.6, "r²SCAN-D4": -89.9, "LC-ωPBE-D3(BJ)": -77.8, "ωB97M-V in C-PCM": -65.0}, "energy_without_thermal_terms_by_ωB97M-V_kJ_per_mol": -164.2, "centre": "Si2", "centre's_charge": 1.78, "centre's_neighbours": [{"atoms": "Si2–N5", "group": "NH(Si)(Si), which leaves", "length_ang": 4.896, "bond_order": 0, "charge": -1.19, "hydrogen_bonds_accepted": 1}, {"atoms": "Si2–N1", "group": "NH₃", "length_ang": 1.962, "bond_order": 0.45, "charge": -0.77, "hydrogen_bonds_accepted": 0}, {"atoms": "Si2–N3", "group": "NH₂", "length_ang": 1.713, "bond_order": 0.83, "charge": -1.05, "hydrogen_bonds_accepted": 0}, {"atoms": "Si2–N4", "group": "NH₃", "length_ang": 1.971, "bond_order": 0.43, "charge": -0.75, "hydrogen_bonds_accepted": 0}, {"atoms": "Si2–O8", "group": "OH", "length_ang": 1.661, "bond_order": 0.72, "charge": -0.94, "hydrogen_bonds_accepted": 0}, {"atoms": "Si2–O13", "group": "OH", "length_ang": 1.666, "bond_order": 0.69, "charge": -0.92, "hydrogen_bonds_accepted": 1}]}], "another_path": {"mechanism": "associative: the centre takes a new group, and the bond breaks afterwards", "points": ["the reactants' complex", {"point": "saddle 4", "what": "Between the two ends of its descents, Si2–O13 forms and H34 moves from O13 to O12.", "unstable_mode_per_cm": "54i", "that_mode_mostly_changes": ["Si2–O13"], "free_energy_at_25_C_kJ_per_mol": {"ωB97M-V": 40.5, "PBE0-D3(BJ)": 32.8, "r²SCAN-D4": 31.2, "LC-ωPBE-D3(BJ)": 37.6, "ωB97M-V in C-PCM": 52.3}, "energy_without_thermal_terms_by_ωB97M-V_kJ_per_mol": -39.4, "centre": "Si2", "centre's_charge": 1.74, "centre's_neighbours": [{"atoms": "Si2–N5", "group": "N(Si)(Si), which leaves", "length_ang": 1.725, "bond_order": 0.75, "charge": -1.32, "hydrogen_bonds_accepted": 0}, {"atoms": "Si2–N1", "group": "NH₂", "length_ang": 1.706, "bond_order": 0.84, "charge": -1.0, "hydrogen_bonds_accepted": 1, "angle_from_the_leaving_atom": 116}, {"atoms": "Si2–N3", "group": "NH₂", "length_ang": 1.709, "bond_order": 0.83, "charge": -1.0, "hydrogen_bonds_accepted": 1, "angle_from_the_leaving_atom": 116}, {"atoms": "Si2–N4", "group": "NH₃", "length_ang": 1.858, "bond_order": 0.55, "charge": -0.78, "hydrogen_bonds_accepted": 0, "angle_from_the_leaving_atom": 103}, {"atoms": "Si2–O13", "group": "OH₂", "length_ang": 2.702, "bond_order": 0.1, "charge": -0.8, "hydrogen_bonds_accepted": 0, "angle_from_the_leaving_atom": 83}], "other_imaginary_modes_counted_as_real_per_cm": ["6i"]}, "intermediate 2", "saddle 2", "intermediate 3", "saddle 3", "the products' complex"]}, "other_minima": [{"point": "intermediate 4", "what": "an adduct", "molecules": "Si₃H₁₅N₄O⁺ + C₂H₃O₂⁻ + 3 H₂O", "free_energy_at_25_C_kJ_per_mol": {"ωB97M-V": -41.2, "PBE0-D3(BJ)": -48.5, "r²SCAN-D4": -53.8, "LC-ωPBE-D3(BJ)": -48.4, "ωB97M-V in C-PCM": -31.0}, "energy_without_thermal_terms_by_ωB97M-V_kJ_per_mol": -134.6, "centre": "Si2", "centre's_charge": 1.72, "centre's_neighbours": [{"atoms": "Si2–N5", "group": "N(Si)(Si), which leaves", "length_ang": 1.756, "bond_order": 0.68, "charge": -1.34, "hydrogen_bonds_accepted": 0}, {"atoms": "Si2–N1", "group": "NH₃", "length_ang": 1.973, "bond_order": 0.44, "charge": -0.75, "hydrogen_bonds_accepted": 0, "angle_from_the_leaving_atom": 94}, {"atoms": "Si2–N3", "group": "NH₃", "length_ang": 1.977, "bond_order": 0.44, "charge": -0.76, "hydrogen_bonds_accepted": 0, "angle_from_the_leaving_atom": 94}, {"atoms": "Si2–N4", "group": "NH₂", "length_ang": 1.729, "bond_order": 0.8, "charge": -1.0, "hydrogen_bonds_accepted": 1, "angle_from_the_leaving_atom": 119}, {"atoms": "Si2–O13", "group": "OH", "length_ang": 1.654, "bond_order": 0.75, "charge": -0.89, "hydrogen_bonds_accepted": 1, "angle_from_the_leaving_atom": 113}]}], "ways_into_side_wells": [{"from": "intermediate 2", "to": "intermediate 4", "point": "saddle 5", "what": "Between the two ends of its descents, H20 moves from O12 to N4.", "unstable_mode_per_cm": "761i", "that_mode_mostly_changes": ["N4–H20", "O12–H20"], "free_energy_at_25_C_kJ_per_mol": {"ωB97M-V": 2.7, "PBE0-D3(BJ)": -4.7, "r²SCAN-D4": -12.0, "LC-ωPBE-D3(BJ)": -3.6, "ωB97M-V in C-PCM": 15.6}, "energy_without_thermal_terms_by_ωB97M-V_kJ_per_mol": -67.9, "note": "By ωB97M-V, with the thermal terms, it lies under a neighbouring minimum, and so is no barrier from that side.", "centre": "Si2", "centre's_charge": 1.73, "centre's_neighbours": [{"atoms": "Si2–N5", "group": "N(Si)(Si), which leaves", "length_ang": 1.81, "bond_order": 0.62, "charge": -1.33, "hydrogen_bonds_accepted": 0}, {"atoms": "Si2–N1", "group": "NH₃", "length_ang": 2.143, "bond_order": 0.34, "charge": -0.77, "hydrogen_bonds_accepted": 0, "angle_from_the_leaving_atom": 178}, {"atoms": "Si2–N3", "group": "NH₂", "length_ang": 1.742, "bond_order": 0.78, "charge": -0.99, "hydrogen_bonds_accepted": 1, "angle_from_the_leaving_atom": 98}, {"atoms": "Si2–N4", "group": "NH₂", "length_ang": 1.795, "bond_order": 0.65, "charge": -0.9, "hydrogen_bonds_accepted": 1, "angle_from_the_leaving_atom": 96}, {"atoms": "Si2–O13", "group": "OH", "length_ang": 1.663, "bond_order": 0.72, "charge": -0.9, "hydrogen_bonds_accepted": 0, "angle_from_the_leaving_atom": 93}], "other_changing_bonds": [{"atoms": "N4–H20", "length_ang": 1.365, "bond_order": 0.36}, {"atoms": "O12–H20", "length_ang": 1.163, "bond_order": 0.48}]}, {"from": "intermediate 4", "to": "an adduct", "point": "saddle 6", "what": "Between the two ends of its descents, Si2–O13 forms.", "unstable_mode_per_cm": "71i", "that_mode_mostly_changes": ["Si2–O13"], "free_energy_at_25_C_kJ_per_mol": {"ωB97M-V": 29.9, "PBE0-D3(BJ)": 32.0, "r²SCAN-D4": 23.3, "LC-ωPBE-D3(BJ)": 30.4, "ωB97M-V in C-PCM": 38.5}, "energy_without_thermal_terms_by_ωB97M-V_kJ_per_mol": -62.0, "centre": "Si2", "centre's_charge": 1.72, "centre's_neighbours": [{"atoms": "Si2–N5", "group": "N(Si)(Si), which leaves", "length_ang": 1.819, "bond_order": 0.62, "charge": -1.32, "hydrogen_bonds_accepted": 0}, {"atoms": "Si2–N1", "group": "NH₃", "length_ang": 1.996, "bond_order": 0.44, "charge": -0.75, "hydrogen_bonds_accepted": 0, "angle_from_the_leaving_atom": 167}, {"atoms": "Si2–N3", "group": "NH₂", "length_ang": 1.73, "bond_order": 0.84, "charge": -1.01, "hydrogen_bonds_accepted": 0, "angle_from_the_leaving_atom": 96}, {"atoms": "Si2–N4", "group": "NH₃", "length_ang": 1.936, "bond_order": 0.49, "charge": -0.75, "hydrogen_bonds_accepted": 0, "angle_from_the_leaving_atom": 88}, {"atoms": "Si2–O8", "group": "OH", "length_ang": 1.688, "bond_order": 0.65, "charge": -0.92, "hydrogen_bonds_accepted": 0, "angle_from_the_leaving_atom": 99}, {"atoms": "Si2–O13", "group": "OH₂", "length_ang": 2.712, "bond_order": 0.1, "charge": -0.8, "hydrogen_bonds_accepted": 0, "angle_from_the_leaving_atom": 88}]}, {"from": "an adduct", "to": "an adduct", "point": "saddle 7", "what": "Between the two ends of its descents, H29 moves from O14 to N3 and H39 moves from O13 to O14.", "unstable_mode_per_cm": "1082i", "that_mode_mostly_changes": ["N3–H29", "O14–H29"], "free_energy_at_25_C_kJ_per_mol": {"ωB97M-V": 7.9, "PBE0-D3(BJ)": -5.7, "r²SCAN-D4": -16.1, "LC-ωPBE-D3(BJ)": -7.1, "ωB97M-V in C-PCM": 15.4}, "energy_without_thermal_terms_by_ωB97M-V_kJ_per_mol": -76.4, "centre": "Si2", "centre's_charge": 1.71, "centre's_neighbours": [{"atoms": "Si2–N5", "group": "N(Si)(Si), which leaves", "length_ang": 1.825, "bond_order": 0.61, "charge": -1.32, "hydrogen_bonds_accepted": 0}, {"atoms": "Si2–N1", "group": "NH₃", "length_ang": 1.96, "bond_order": 0.46, "charge": -0.75, "hydrogen_bonds_accepted": 0, "angle_from_the_leaving_atom": 91}, {"atoms": "Si2–N3", "group": "NH₂", "length_ang": 1.866, "bond_order": 0.58, "charge": -0.88, "hydrogen_bonds_accepted": 1, "angle_from_the_leaving_atom": 95}, {"atoms": "Si2–N4", "group": "NH₃", "length_ang": 1.999, "bond_order": 0.44, "charge": -0.76, "hydrogen_bonds_accepted": 0, "angle_from_the_leaving_atom": 174}, {"atoms": "Si2–O8", "group": "OH", "length_ang": 1.732, "bond_order": 0.6, "charge": -0.92, "hydrogen_bonds_accepted": 0, "angle_from_the_leaving_atom": 95}, {"atoms": "Si2–O13", "group": "OH₂", "length_ang": 1.865, "bond_order": 0.44, "charge": -0.73, "hydrogen_bonds_accepted": 0, "angle_from_the_leaving_atom": 90}], "other_changing_bonds": [{"atoms": "N3–H29", "length_ang": 1.314, "bond_order": 0.42}, {"atoms": "O13–H39", "length_ang": 1.038, "bond_order": 0.63}, {"atoms": "O14–H29", "length_ang": 1.204, "bond_order": 0.44}, {"atoms": "O14–H39", "length_ang": 1.507, "bond_order": 0.21}]}], "net_reaction": {"about": "That bond's reaction with the neutral reagent, between separate molecules in the continuum with no explicit water, each at 1 mol/L but for water, which is pure. Against eight measured equilibria, ωB97M-V's net reactions are 28 kJ/mol (109%) too favourable for the four in which HF replaces a borate's OH, and 6 (47%) off on average for the rest.", "smiles": "N[Si](N)(N)N([SiH3])[SiH3] + O >> N[Si](N)(N)O + [SiH3]N[SiH3]", "free_energy_at_25_C_kJ_per_mol": {"ωB97M-V": -39.8, "PBE0-D3(BJ)": -35.9, "r²SCAN-D4": -43.0, "LC-ωPBE-D3(BJ)": -33.3, "CCSD(T)": -39.8, "ωB97M-V in C-PCM": -43.4}, "energy_without_thermal_terms_by_ωB97M-V_kJ_per_mol": -16.6}, "other_saddles_or_held_points": {"about": "These are the structures' own B3LYP-D4 energies, with no thermal terms, above the reactants' complex. None is on the paths above.", "list": [{"between": ["an adduct", "an adduct"], "is_a_saddle": true, "energy_kJ_per_mol": 0.7, "changing_bonds_ang": ["N–H 1.33", "O–H 1.18"]}, {"between": ["the products' complex", "an adduct"], "is_a_saddle": true, "energy_kJ_per_mol": 1.9, "changing_bonds_ang": ["Si–N 2.41"]}, {"between": ["an adduct", "an adduct"], "is_a_saddle": true, "energy_kJ_per_mol": 7.1, "changing_bonds_ang": ["N–H 1.26", "O–H 1.25"]}, {"between": ["intermediate 4", "a side reaction's product"], "is_a_saddle": true, "energy_kJ_per_mol": 16.1, "changing_bonds_ang": ["N–Si 2.33", "O–H 1.48", "O–H 1.27", "O–H 1.15", "O–H 1.04"]}, {"between": ["an adduct", "an adduct"], "is_a_saddle": true, "energy_kJ_per_mol": 19.5, "changing_bonds_ang": ["N–H 1.35", "O–H 1.19"]}, {"between": ["an adduct", "an adduct"], "is_a_saddle": true, "energy_kJ_per_mol": 22.9, "changing_bonds_ang": ["N–H 1.26", "O–H 1.26", "O–H 1.78"]}]}, "starts_in_the_search": 9663, "series": ["Si–N(SiH₃)₂, with NH₂ or OH on the centre, in which what changes is the number of OH groups on the centre", "Si–N(SiH₃)₂, with NH₂ or F on the centre, in which what changes is the number of F groups on the centre", "Si(NH₂)₃ bound to N, in which what changes is the group that leaves", "Si(NH₂)₃ bound to SiH₃ through a bridge, in which what changes is the bridge", "Si(NH₂)₃–N(SiH₃)₂ with each etchant"], "structures_ang": {"the separate cluster": ["N 1.807 -1.118 0.863", "Si 0.476 -0.040 0.820", "N 1.180 1.517 1.002", "N -0.638 -0.689 1.956", "N -0.447 0.081 -0.665", "Si -1.771 -1.019 -0.920", "Si 0.114 1.170 -1.901", "H 1.645 -2.122 0.871", "H 2.655 -0.896 0.346", "H 0.599 2.352 0.958", "H 1.931 1.647 1.678", "H -1.552 -0.261 2.090", "H -0.289 -1.055 2.839", "H -2.937 -0.713 -0.053", "H -2.219 -0.906 -2.331", "H -1.373 -2.428 -0.673", "H -0.627 0.890 -3.157", "H -0.118 2.595 -1.552", "H 1.563 0.993 -2.170"], "the reactants' complex": ["N 1.096 0.290 -0.928", "Si 1.683 -0.086 0.744", "N 3.060 0.890 0.883", "N 1.995 -1.764 0.801", "N 0.412 0.320 1.826", "Si -1.016 -0.658 2.102", "Si 0.580 1.776 2.787", "O 0.634 3.132 -1.086", "C -3.867 -0.782 -1.110", "C -2.396 -1.082 -1.325", "O -1.584 -0.109 -1.208", "O -2.035 -2.261 -1.583", "O -1.915 2.402 -0.387", "O 0.556 -3.053 -1.411", "O 2.161 -1.475 -2.972", "H 1.090 1.319 -1.099", "H 1.653 -0.171 -1.675", "H 3.130 1.816 0.465", "H 3.750 0.750 1.617", "H 2.873 -2.099 0.404", "H 1.034 3.545 -0.306", "H -0.964 -1.845 1.225", "H -2.254 0.113 1.849", "H -1.047 -1.108 3.518", "H 1.689 1.671 3.766", "H -0.696 1.934 3.528", "H 0.803 2.971 1.940", "H 0.095 -0.012 -1.072", "H -0.306 2.957 -0.824", "H -4.503 -1.632 -1.391", "H -4.023 -0.553 -0.043", "H -4.160 0.112 -1.681", "H -0.375 -2.710 -1.468", "H -2.621 2.837 -0.887", "H -1.912 1.455 -0.700", "H 1.793 -2.272 1.661", "H 0.924 -2.675 -0.582", "H 3.065 -1.812 -2.890", "H 1.596 -2.133 -2.490"], "held point 1": ["N 0.583 0.169 -0.910", "Si 0.855 0.274 0.757", "N -0.260 -0.156 1.991", "N 1.921 -1.255 0.893", "N 1.932 1.559 1.166", "Si 1.952 2.160 2.803", "Si 2.898 2.253 -0.114", "O 0.328 -3.387 -0.076", "C -1.861 -0.702 -3.574", "C -1.669 -1.651 -2.405", "O -2.478 -1.544 -1.428", "O -0.707 -2.466 -2.435", "O -0.865 2.094 0.399", "O -3.148 0.897 -0.485", "O -1.976 -2.333 1.127", "H 0.616 -0.731 -1.384", "H -0.028 0.820 -1.391", "H -0.951 0.528 2.292", "H 0.094 -0.673 2.797", "H 1.406 -2.105 0.547", "H -0.446 -3.204 0.503", "H 0.675 2.832 3.155", "H 2.162 1.050 3.766", "H 3.057 3.136 2.940", "H 2.076 2.995 -1.100", "H 3.655 1.199 -0.833", "H 3.862 3.198 0.498", "H -0.011 -3.094 -0.962", "H -3.593 1.404 -1.181", "H -1.443 0.278 -3.287", "H -1.335 -1.052 -4.473", "H -2.929 -0.554 -3.790", "H -2.939 0.017 -0.897", "H -1.076 2.634 1.175", "H -1.726 1.701 0.103", "H 2.776 -1.175 0.331", "H 2.226 -1.453 1.853", "H -2.189 -2.098 0.188", "H -1.445 -1.565 1.441"], "intermediate 1": ["N 0.979 -0.605 -0.711", "Si 0.773 0.296 0.753", "N -0.091 -0.222 2.160", "N 2.393 -0.630 1.476", "N 1.547 1.875 0.810", "Si 1.222 2.896 2.176", "Si 2.615 2.335 -0.478", "O 0.126 -3.363 -0.280", "C -3.162 -2.351 -2.233", "C -2.565 -1.009 -1.865", "O -2.062 -0.287 -2.765", "O -2.582 -0.690 -0.627", "O -0.846 0.997 0.123", "O -1.018 2.132 -2.232", "O -1.913 -2.402 1.414", "H 0.423 -0.359 -1.527", "H 1.900 -0.928 -0.999", "H -0.928 0.292 2.426", "H 0.400 -0.546 2.990", "H 2.252 -1.638 1.604", "H -0.626 -3.216 0.334", "H -0.235 3.100 2.372", "H 1.761 2.315 3.435", "H 1.861 4.216 1.958", "H 3.659 1.298 -0.693", "H 3.280 3.612 -0.126", "H 1.903 2.514 -1.769", "H 0.424 -2.442 -0.462", "H -0.168 2.195 -2.693", "H -4.080 -2.538 -1.658", "H -3.365 -2.422 -3.310", "H -2.435 -3.134 -1.958", "H -1.402 1.249 -2.497", "H -1.577 0.312 -0.153", "H -0.781 1.584 -0.688", "H 3.213 -0.529 0.870", "H 2.669 -0.253 2.388", "H -2.311 -1.893 0.668", "H -1.254 -1.760 1.766"], "saddle 1": ["N 1.036 -0.602 -0.724", "Si 0.730 0.314 0.720", "N -0.103 -0.242 2.140", "N 2.391 -0.597 1.494", "N 1.524 1.891 0.811", "Si 1.176 2.896 2.180", "Si 2.620 2.354 -0.448", "O 0.163 -3.346 -0.379", "C -3.315 -2.269 -2.176", "C -2.524 -1.027 -1.853", "O -1.932 -0.389 -2.742", "O -2.492 -0.701 -0.597", "O -0.841 0.931 0.084", "O -0.967 2.136 -2.337", "O -1.801 -2.488 1.467", "H 0.508 -0.369 -1.562", "H 1.976 -0.899 -0.974", "H -0.954 0.252 2.400", "H 0.404 -0.521 2.976", "H 2.270 -1.607 1.616", "H -0.550 -3.233 0.286", "H -0.286 3.089 2.361", "H 1.700 2.309 3.443", "H 1.808 4.224 1.988", "H 3.698 1.343 -0.619", "H 3.246 3.653 -0.099", "H 1.946 2.497 -1.765", "H 0.464 -2.418 -0.521", "H -0.093 2.205 -2.752", "H -4.256 -2.286 -1.608", "H -3.515 -2.342 -3.253", "H -2.722 -3.143 -1.861", "H -1.292 1.229 -2.566", "H -1.680 0.123 -0.281", "H -0.765 1.538 -0.693", "H 3.221 -0.474 0.906", "H 2.638 -0.215 2.412", "H -2.268 -2.014 0.749", "H -1.160 -1.801 1.776"], "intermediate 2": ["N 1.290 -0.304 -1.305", "Si 0.561 0.817 -0.183", "N -0.110 0.448 1.384", "N 2.380 0.817 0.773", "N 0.780 2.535 -0.584", "Si 1.663 2.940 -2.013", "Si 0.047 3.707 0.455", "O 2.929 -1.894 1.940", "C -4.385 -2.693 -0.023", "C -3.184 -1.978 -0.575", "O -2.443 -2.463 -1.431", "O -2.988 -0.786 -0.052", "O -1.045 0.614 -0.898", "O 0.278 -2.935 -0.838", "O 0.219 -2.347 1.860", "H 0.848 -0.396 -2.218", "H 2.300 -0.369 -1.408", "H -1.112 0.578 1.505", "H 0.377 0.725 2.232", "H 3.143 1.079 0.144", "H 3.236 -1.897 2.858", "H 1.738 4.415 -2.148", "H 3.051 2.404 -1.970", "H 1.026 2.391 -3.240", "H -1.412 3.472 0.618", "H 0.242 5.063 -0.114", "H 0.644 3.686 1.818", "H 1.966 -2.125 1.990", "H -0.650 -2.788 -1.111", "H -5.273 -2.047 -0.097", "H -4.553 -3.636 -0.556", "H -4.216 -2.897 1.047", "H 0.702 -2.048 -0.972", "H -1.134 0.885 -1.822", "H -2.172 -0.289 -0.447", "H 2.401 1.501 1.534", "H 2.630 -0.098 1.186", "H 0.038 -1.382 1.720", "H 0.190 -2.706 0.941"], "saddle 2": ["N -0.314 1.886 2.082", "Si -0.189 0.022 1.327", "N -0.818 -0.534 2.826", "N 1.495 0.358 0.985", "N -0.112 -1.779 0.592", "Si -1.695 -2.389 0.070", "Si 0.830 -2.973 1.495", "O 0.022 4.113 -0.101", "C 1.472 -0.922 -3.832", "C 0.743 -0.836 -2.518", "O -0.128 0.035 -2.319", "O 1.100 -1.699 -1.623", "O -1.233 0.514 0.101", "O 1.618 2.129 -1.215", "O -2.508 2.890 -0.270", "H -0.028 2.608 1.406", "H 0.250 2.027 2.925", "H -1.129 -1.483 2.998", "H -1.072 0.077 3.596", "H 2.103 -0.413 0.721", "H -0.891 3.779 -0.245", "H -2.785 -1.963 0.975", "H -1.628 -3.875 0.099", "H -1.983 -1.965 -1.315", "H 2.040 -2.337 2.059", "H 1.237 -4.065 0.578", "H 0.024 -3.559 2.595", "H -1.278 2.113 2.340", "H 0.599 3.454 -0.553", "H 2.527 -0.647 -3.668", "H 1.457 -1.958 -4.203", "H 1.031 -0.246 -4.574", "H 1.602 1.494 -0.447", "H 1.036 1.695 -1.864", "H -0.885 0.327 -0.810", "H 2.000 0.945 1.648", "H 0.522 -1.669 -0.579", "H -2.104 1.995 -0.138", "H -2.926 2.852 -1.143"], "intermediate 3": ["N -0.396 1.912 2.085", "Si -0.184 0.091 1.386", "N -0.886 -0.526 2.819", "N 1.513 0.393 1.131", "N -0.004 -1.829 0.664", "Si -1.578 -2.467 0.060", "Si 0.903 -2.988 1.687", "O 0.012 4.020 -0.063", "C 1.233 -0.827 -4.065", "C 0.768 -0.765 -2.623", "O -0.045 0.167 -2.314", "O 1.218 -1.605 -1.796", "O -1.137 0.454 0.066", "O 1.688 2.098 -1.149", "O -2.482 2.773 -0.463", "H -0.109 2.636 1.405", "H 0.128 2.087 2.948", "H -1.187 -1.482 2.969", "H -1.211 0.073 3.573", "H 2.137 -0.372 0.887", "H -0.884 3.695 -0.302", "H -2.668 -2.048 0.960", "H -1.477 -3.948 0.087", "H -1.794 -2.014 -1.324", "H 2.026 -2.289 2.344", "H 1.410 -4.077 0.824", "H -0.040 -3.532 2.689", "H -1.378 2.112 2.301", "H 0.627 3.395 -0.516", "H 1.796 -1.747 -4.272", "H 0.371 -0.751 -4.744", "H 1.882 0.042 -4.262", "H 1.695 1.518 -0.343", "H 1.095 1.604 -1.749", "H -0.713 0.308 -0.837", "H 1.986 0.981 1.816", "H 0.549 -1.692 -0.233", "H -2.063 1.897 -0.272", "H -2.805 2.704 -1.374"], "saddle 3": ["N -0.345 2.351 1.424", "Si 0.143 0.518 1.367", "N 0.091 0.313 3.055", "N 1.580 0.777 0.485", "N 0.800 -1.830 1.321", "Si -0.645 -2.822 1.552", "Si 2.236 -2.204 2.265", "O -1.207 1.588 -3.223", "C 1.009 -1.115 -3.714", "C 0.547 -1.270 -2.277", "O -0.531 -0.669 -1.946", "O 1.242 -1.947 -1.478", "O -1.160 -0.028 0.514", "O -3.371 1.632 0.083", "O -1.360 3.264 -1.105", "H -0.583 2.720 0.480", "H 0.387 2.955 1.814", "H 0.113 -0.574 3.543", "H -0.192 1.069 3.673", "H 2.052 0.045 -0.034", "H -0.950 0.719 -2.806", "H -1.517 -2.243 2.597", "H -0.237 -4.178 2.013", "H -1.364 -2.955 0.270", "H 3.241 -1.129 2.126", "H 2.842 -3.489 1.831", "H 1.817 -2.333 3.681", "H -1.182 2.506 1.997", "H -0.503 1.778 -3.861", "H 0.158 -1.187 -4.406", "H 1.442 -0.107 -3.831", "H 1.774 -1.857 -3.974", "H -2.846 2.340 -0.344", "H -2.683 0.962 0.291", "H -0.937 -0.330 -0.422", "H 1.760 1.688 0.069", "H 1.007 -1.858 0.295", "H -1.373 4.187 -1.399", "H -1.256 2.714 -1.926"], "the products' complex": ["N -2.512 0.335 1.579", "Si -2.417 -0.152 -0.319", "N -4.092 0.169 -0.484", "N -2.342 -0.631 -2.229", "N 2.390 0.309 -1.127", "Si 3.947 1.006 -1.424", "Si 1.941 -1.361 -1.263", "O -1.827 -1.669 0.008", "C 2.435 0.659 2.490", "C 0.988 0.841 2.078", "O 0.743 1.497 1.021", "O 0.086 0.297 2.784", "O -1.288 1.036 -0.615", "O -0.601 -2.315 2.377", "O 0.264 1.620 -2.823", "H -3.102 -0.303 2.122", "H -1.577 0.348 2.041", "H -4.612 0.066 -1.349", "H -4.687 0.486 0.276", "H -1.390 -0.904 -2.489", "H -1.465 -1.889 0.899", "H 4.928 0.766 -0.330", "H 4.501 0.420 -2.669", "H 3.798 2.474 -1.582", "H 0.729 -1.540 -2.102", "H 3.067 -2.087 -1.903", "H 1.662 -1.956 0.068", "H -2.905 1.272 1.704", "H -1.182 -2.579 3.106", "H 2.789 -0.295 2.062", "H 3.070 1.463 2.095", "H 2.532 0.594 3.582", "H 1.842 0.820 -0.415", "H -0.601 1.232 0.083", "H -0.268 -1.421 2.627", "H -2.605 0.142 -2.848", "H -2.948 -1.423 -2.465", "H 1.088 1.231 -2.470", "H -0.377 1.442 -2.096"], "saddle 4": ["N 1.516 -0.270 -1.279", "Si 0.943 0.779 -0.062", "N -0.261 0.212 1.009", "N 2.395 0.728 1.096", "N 0.843 2.446 -0.493", "Si 1.797 3.022 -1.841", "Si -0.274 3.477 0.371", "O 2.993 -1.939 1.781", "C -4.254 -2.327 0.601", "C -3.169 -1.789 -0.317", "O -2.550 -2.598 -1.063", "O -2.919 -0.544 -0.261", "O -1.079 0.547 -1.840", "O 0.155 -2.878 -1.130", "O 0.352 -2.563 1.613", "H 1.147 -0.171 -2.221", "H 2.501 -0.530 -1.290", "H -1.212 0.049 0.666", "H -0.289 0.603 1.951", "H 3.234 1.152 0.683", "H 3.314 -2.070 2.685", "H 1.820 4.502 -1.811", "H 3.183 2.502 -1.731", "H 1.238 2.577 -3.142", "H -1.685 3.151 0.045", "H -0.007 4.882 -0.011", "H -0.090 3.319 1.835", "H 2.056 -2.269 1.784", "H -0.814 -2.686 -1.181", "H -5.072 -1.601 0.715", "H -4.647 -3.288 0.242", "H -3.809 -2.488 1.597", "H 0.597 -2.002 -1.196", "H -1.820 0.110 -1.333", "H -1.393 1.444 -2.018", "H 2.215 1.250 1.963", "H 2.658 -0.249 1.384", "H 0.098 -1.614 1.518", "H 0.289 -2.876 0.679"], "intermediate 4": ["N -1.700 1.479 0.946", "Si -0.952 0.142 -0.298", "N 0.011 -1.059 -1.538", "N -0.851 1.381 -1.500", "N -2.385 -0.870 -0.248", "Si -2.470 -2.113 0.962", "Si -3.637 -0.574 -1.412", "O 1.869 2.253 -0.917", "C 4.592 -1.672 -0.333", "C 3.180 -1.117 -0.334", "O 2.849 -0.330 -1.272", "O 2.385 -1.480 0.585", "O 0.142 -0.212 0.891", "O 0.852 0.995 3.219", "O 0.789 3.237 1.505", "H -2.559 1.922 0.608", "H -1.928 1.057 1.850", "H 0.031 -2.021 -1.188", "H -0.406 -1.105 -2.472", "H -1.379 2.247 -1.418", "H 2.292 1.366 -0.964", "H -3.743 -2.855 0.803", "H -1.340 -3.070 0.833", "H -2.419 -1.542 2.333", "H -3.134 -0.734 -2.801", "H -4.744 -1.534 -1.192", "H -4.171 0.808 -1.291", "H -1.017 2.229 1.137", "H 0.525 0.498 2.428", "H 4.828 -2.187 0.608", "H 4.688 -2.388 -1.166", "H 5.316 -0.864 -0.512", "H 0.115 0.980 3.848", "H 0.989 -0.733 0.705", "H 1.002 -0.769 -1.645", "H -0.704 1.156 -2.481", "H 0.943 2.063 -1.194", "H 1.260 2.876 0.721", "H 0.881 2.540 2.191"], "saddle 5": ["N -1.297 -0.524 2.689", "Si -0.961 -0.179 0.601", "N -2.677 0.116 0.564", "N -0.252 -1.828 0.631", "N -0.626 0.131 -1.150", "Si 0.362 1.499 -1.536", "Si -1.361 -0.757 -2.432", "O -0.703 2.678 3.113", "C 4.239 -1.083 -0.520", "C 2.817 -1.579 -0.459", "O 2.218 -1.971 -1.475", "O 2.256 -1.536 0.712", "O 0.104 0.997 1.098", "O -3.018 2.724 1.661", "O 2.665 -0.808 -3.930", "H -0.421 -0.726 3.178", "H -1.697 0.299 3.147", "H -3.305 -0.355 1.212", "H -3.130 0.208 -0.343", "H 1.107 -1.709 0.672", "H -0.257 3.537 3.066", "H 0.367 1.604 -3.027", "H 1.783 1.376 -1.127", "H -0.164 2.799 -1.048", "H -1.751 -2.107 -1.942", "H -0.444 -0.932 -3.587", "H -2.603 -0.117 -2.955", "H -1.931 -1.304 2.890", "H -3.844 2.694 2.168", "H 4.210 0.018 -0.579", "H 4.790 -1.355 0.391", "H 4.750 -1.468 -1.411", "H -1.574 2.811 2.660", "H -0.102 1.562 1.878", "H 1.776 -0.504 -4.169", "H -0.534 -2.447 1.394", "H -0.402 -2.347 -0.236", "H 2.544 -1.238 -3.052", "H -2.934 1.820 1.253"], "saddle 6": ["N -1.074 -0.325 -1.270", "Si 0.544 -1.332 -0.678", "N -0.519 -2.301 0.283", "N 1.467 0.310 -1.124", "N 2.080 -1.925 0.096", "Si 3.223 -2.689 -0.958", "Si 2.477 -1.730 1.768", "O 0.756 -1.992 -2.217", "C -3.280 3.554 -0.096", "C -2.509 2.483 0.652", "O -3.062 1.868 1.600", "O -1.319 2.245 0.258", "O 0.322 0.420 1.380", "O -0.080 2.671 -2.078", "O -1.969 -0.284 2.847", "H -1.313 0.483 -0.677", "H -1.897 -0.931 -1.302", "H -0.134 -2.853 1.043", "H -1.478 -2.041 0.492", "H 2.227 0.090 -1.776", "H -0.590 2.661 -1.225", "H 3.633 -1.817 -2.092", "H 2.751 -3.981 -1.522", "H 4.459 -2.980 -0.182", "H 3.102 -0.416 2.084", "H 1.294 -1.895 2.647", "H 3.463 -2.770 2.165", "H -0.957 0.037 -2.221", "H 0.466 3.470 -2.038", "H -4.248 3.766 0.376", "H -3.448 3.212 -1.130", "H -2.681 4.476 -0.154", "H 0.331 -2.851 -2.345", "H -0.302 -0.015 1.998", "H -2.358 0.520 2.408", "H 1.908 0.692 -0.284", "H 0.933 1.091 -1.549", "H -1.987 -0.086 3.794", "H -0.232 1.163 1.028"], "saddle 7": ["N -1.191 -0.400 -0.898", "Si 0.492 -1.153 -0.233", "N 2.073 -1.714 0.585", "N -0.251 -0.878 1.602", "N 1.172 -1.216 -1.926", "Si 0.951 -2.690 -2.799", "Si 1.950 0.153 -2.630", "O -0.275 -2.704 -0.311", "C -2.290 3.720 1.515", "C -1.551 2.480 1.062", "O -2.102 1.352 1.250", "O -0.416 2.610 0.514", "O 1.047 0.620 -0.069", "O 3.153 0.427 1.294", "O -4.464 1.088 2.552", "H -1.700 0.198 -0.225", "H -1.821 -1.156 -1.177", "H 1.935 -2.326 1.392", "H 2.655 -2.237 -0.072", "H -0.924 -0.094 1.644", "H 3.942 0.604 0.761", "H 1.668 -2.580 -4.100", "H 1.526 -3.881 -2.118", "H -0.464 -2.997 -3.141", "H 3.162 0.605 -1.898", "H 2.404 -0.207 -4.002", "H 1.052 1.330 -2.790", "H -1.032 0.169 -1.734", "H 2.759 -0.670 0.991", "H -3.284 3.749 1.041", "H -2.452 3.666 2.604", "H -1.737 4.636 1.272", "H 0.209 -3.422 0.118", "H 0.406 1.399 0.165", "H -4.655 1.939 2.974", "H 0.474 -0.664 2.293", "H -0.739 -1.714 1.935", "H -3.603 1.231 2.080", "H 1.919 0.728 0.481"]}, "run_times": ["search by a learned potential (OrbMol-v2) plus a model of solvation (39 atoms): 1,483 s on 32 vCPUs (AMD EPYC).", "convergence of saddles, with the descents to their ends, by B3LYP-D4 in C-PCM water, in PySCF, 16 runs (39 atoms): 632 to 2,219 s each on 16 vCPUs (AMD EPYC, Intel Xeon).", "relaxation of the lowest candidates by B3LYP-D4 in C-PCM water, in PySCF, 8 runs (39 atoms): 86 to 1,043 s each on 16 vCPUs (AMD EPYC).", "vibrations by B3LYP-D4 in C-PCM water, in PySCF, 32 runs (39 atoms): 643 to 1,302 s each on 32 vCPUs (AMD EPYC, Intel Xeon).", "def2-TZVPD single points in PySCF, in four functionals in SMD water, and in ωB97M-V also in C-PCM and a vacuum, 21 runs (39 atoms): 1,076 to 1,754 s each on 8 vCPUs (AMD EPYC, Intel Xeon).", "search by a learned potential (OrbMol-v2) plus a model of solvation, 5 runs (12 to 39 atoms): 99 to 1,551 s each on 16 vCPUs (AMD EPYC).", "relaxed scan of a bond by B3LYP-D4 in C-PCM water, in PySCF (39 atoms): 533 s on 16 vCPUs (Intel Xeon).", "relaxation of the lowest candidates by B3LYP-D4 in C-PCM water, in PySCF (19 atoms): 196 s on 8 vCPUs (AMD EPYC).", "vibrations by B3LYP-D4 in C-PCM water, in PySCF, 2 runs (19 to 20 atoms): 231 to 234 s each on 16 vCPUs (AMD EPYC).", "relaxation of the lowest candidates by B3LYP-D4 in C-PCM water, in PySCF, 4 runs (3 to 20 atoms): 17 to 275 s each on 4 vCPUs (AMD EPYC, Intel Xeon).", "search by a learned potential (OrbMol-v2) plus a model of solvation, 2 runs (3 to 10 atoms): 10 to 133 s each on 4 vCPUs (AMD EPYC).", "vibrations by B3LYP-D4 in C-PCM water, in PySCF, 3 runs (3 to 12 atoms): 7 to 191 s each on 4 vCPUs (AMD EPYC).", "def2-TZVPD single points in PySCF, in four functionals in SMD water, and in ωB97M-V also in C-PCM and a vacuum, 5 runs (3 to 20 atoms): 18 to 510 s each on 4 vCPUs (AMD EPYC)."]}